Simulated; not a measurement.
{"material": "Cu(111) on LaScO₃(100) (orthorhombic perovskite structure)", "family": "metal films on oxides and halides", "design": {"metal": "Cu(111)", "substrate": "LaScO3(100)"}, "interface": "Cu(111) on LaScO₃(100) (orthorhombic perovskite structure)", "metal_structure": "fcc", "model": "A clean film on a clean face, at 0 K. It is strained to a common cell with at least six of its atoms to a layer, and never to a smaller one or a multiple of that, even where the two lattices match, so it usually meets the face at many different sites. The work of adhesion is the work to part them, or twice the metal's surface energy if that is less. The contact angle follows from it by the Young–Dupré equation.", "method": "r²SCAN+rVV10 with PAW at 450 eV, in the DFT code. The learned potential PET-MAD searched for the face's reconstruction and the film's placing, and DFT relaxed the lowest that it found, with the ceramic's lower half held and the film's outer layers rigid. There is no dipole correction. Each material's crystal and surface energy, and an insulator's band edges, were calculated once beforehand, and aren't among this design's timed runs.", "check_against_measurements": {"summary": "The work of adhesion was compared with published wetting, mostly read at second hand (Harding 1970, Ogino 1973, Li 1992, Gladkikh 2015, and others). Nearly all is of liquid drops, whose works were divided by 0.78, the median ratio of the liquids' measured tensions to the calculated surface energies. On 46 pairs, changes were 0.73 J/m² off, against 0.84 for predicting none, but changes of substrate alone were no better than predicting none, and Fe, Co and Ni on silica came out about 1 J/m² too low. So the least change is supported only for a change of metal. A single contact angle, fitted to all pairs, does better, at 0.60. Pairs that reacted in the laboratory were left out, though some are allowed here, such as Ti on MgO. The angle was not scored, and the height and the barrier are unchecked. Three pairs that were found later, on Y₂O₃ and BaTiO₃, were missed by 0.4 to 0.6 J/m², and leave those figures nearly as they are. Only 16 of the listed crystals were compared, so the rest are unchecked, as are films of Sb, Bi and compounds.", "properties": {"work of adhesion": {"bar": "missed, with an error in a change of 0.73 J/m² where at most 0.45 was allowed, and 73% of signs right where 80% were needed", "least_change_taken_as_resolved": "0.8 J/m²"}}, "failed": {"a work of adhesion's change between two substrates": "an error in a change of 0.68 J/m², against a bar of 0.45 and 0.60 for predicting no change"}}, "work_of_adhesion_J_per_m2": 1.19, "work_to_part_J_per_m2": 1.19, "work_to_part_before_sides_relax_J_per_m2": 1.41, "work_to_part_by_PET_MAD_J_per_m2": 0.9, "given_back_as_sides_relax_J_per_m2": {"film": 0.06, "ceramic": 0.16}, "contact_angle_degrees": 111, "metal_surface_energy_J_per_m2": 1.85, "ceramic_surface_energy_mean_of_both_faces_J_per_m2": 1.45, "first_layer_above_highest_ceramic_atom_angstrom": 1.8, "first_layer_to_nearest_ceramic_atom": {"Cu–O": {"least_angstrom": 1.95, "mean_angstrom": 2.73, "film_atoms": 24, "film_atoms_near_the_least": 8, "near_means_within_angstrom": 0.35}, "Cu–La": {"least_angstrom": 2.93, "mean_angstrom": 3.54, "film_atoms": 24, "film_atoms_near_the_least": 6, "near_means_within_angstrom": 0.35}, "Cu–Sc": {"least_angstrom": 3.08, "mean_angstrom": 3.52, "film_atoms": 24, "film_atoms_near_the_least": 15, "near_means_within_angstrom": 0.35}}, "in_the_top_angstrom_of_a_cell_of_the_bare_face": "4 O, 1 La and 2 Sc", "area_angstrom2": 137.2, "film_principal_strains": [0.0633, -0.0211], "angle_as_laid_between_film_shortest_in_plane_bond_and_face_shortest_repeat_degrees": 7.4, "k_mesh": [3, 2, 1], "electron_barrier_with_HSE06_edges_eV": 2.48, "ceramic_HSE06_gap_on_its_mesh_eV": 5.86, "barrier_range_over_the_middle_atoms_eV": 0.22, "barrier_definition": "The bulk's HSE06 conduction edge, lined up on the electrostatic potential at the slab's middle atoms, less the slab's r²SCAN+rVV10 Fermi level. The range is the span of those atoms' line-ups. That span is between single sites of a thin, relaxed slab, and isn't the mean's error. In 173 test designs the innermost atoms alone moved the mean by at most about 0.25 eV.", "bulk_HSE06_and_r2SCAN_edges_seconds_on_16_CPUs": 309, "crystals": ["LaScO₃ is indexed in Pnma, with a = 5.776 Å, b = 8.071 Å, c = 5.665 Å, as DFT relaxed it. It started from the Crystallography Open Database's entry 1532823, which PET-MAD relaxed first."], "structure_relaxed_by_PET_MAD": {"cell_angstrom": [[-8.071, 5.665, 0.0], [-8.071, -11.329, 0.0], [0.0, 0.0, 29.546]], "elements": ["O", "O", "O", "O", "O", "O", "La", "La", "La", "O", "O", "O", "Sc", "Sc", "Sc", "Sc", "Sc", "Sc", "O", "O", "O", "La", "La", "La", "O", "O", "O", "O", "O", "O", "O", "O", "O", "O", "O", "O", "La", "La", "La", "O", "O", "O", "Sc", "Sc", "Sc", "Sc", "Sc", "Sc", "O", "O", "O", "La", "La", "La", "O", "O", "O", "O", "O", "O", "O", "O", "O", "O", "O", "O", "La", "La", "La", "O", "O", "O", "Sc", "Sc", "Sc", "Sc", "Sc", "Sc", "O", "O", "O", "La", "La", "La", "O", "O", "O", "O", "O", "O", "O", "O", "O", "O", "O", "O", "La", "La", "La", "O", "O", "O", "Sc", "Sc", "Sc", "Sc", "Sc", "Sc", "O", "O", "O", "La", "La", "La", "O", "O", "O", "O", "O", "O", "Cu", "Cu", "Cu", "Cu", "Cu", "Cu", "Cu", "Cu", "Cu", "Cu", "Cu", "Cu", "Cu", "Cu", "Cu", "Cu", "Cu", "Cu", "Cu", "Cu", "Cu", "Cu", "Cu", "Cu", "Cu", "Cu", "Cu", "Cu", "Cu", "Cu", "Cu", "Cu", "Cu", "Cu", "Cu", "Cu", "Cu", "Cu", "Cu", "Cu", "Cu", "Cu", "Cu", "Cu", "Cu", "Cu", "Cu", "Cu", "Cu", "Cu", "Cu", "Cu", "Cu", "Cu", "Cu", "Cu", "Cu", "Cu", "Cu", "Cu", "Cu", "Cu", "Cu", "Cu", "Cu", "Cu", "Cu", "Cu", "Cu", "Cu", "Cu", "Cu", "Cu", "Cu", "Cu", "Cu", "Cu", "Cu", "Cu", "Cu", "Cu", "Cu", "Cu", "Cu", "Cu", "Cu", "Cu", "Cu", "Cu", "Cu", "Cu", "Cu", "Cu", "Cu", "Cu", "Cu"], "positions_angstrom": [[-12.227, -4.773, 5.501], [-4.155, 0.891, 5.501], [-4.155, -4.773, 5.501], [-7.952, -10.438, 5.5], [-7.952, 0.891, 5.5], [-7.952, -4.773, 5.5], [-10.09, 0.109, 6.211], [-10.09, -5.555, 6.211], [-2.018, 0.109, 6.211], [-6.054, -7.992, 6.114], [-6.054, 3.338, 6.114], [-6.054, -2.327, 6.114], [-7.97, -2.997, 6.434], [-7.97, -8.661, 6.434], [-7.97, 2.668, 6.434], [-12.209, -2.997, 6.433], [-4.138, 2.668, 6.433], [-4.138, -2.997, 6.433], [-10.09, -3.208, 6.499], [-10.09, -8.872, 6.499], [-10.09, 2.457, 6.499], [-14.126, -5.694, 6.536], [-6.055, -0.03, 6.536], [-6.055, -5.694, 6.536], [-11.725, -1.199, 7.526], [-11.725, -6.863, 7.526], [-3.653, -1.199, 7.526], [-8.454, -1.199, 7.526], [-8.454, -6.863, 7.526], [-8.454, 4.466, 7.526], [-12.518, -3.946, 8.154], [-4.447, 1.719, 8.154], [-4.447, -3.946, 8.154], [-7.659, -9.612, 8.153], [-7.659, 1.718, 8.153], [-7.659, -3.947, 8.153], [-10.09, -2.731, 8.971], [-10.09, -8.396, 8.971], [-2.019, -2.731, 8.971], [-6.054, -6.23, 9.076], [-14.125, -6.23, 9.076], [-6.054, -0.566, 9.076], [-8.049, -5.694, 9.234], [-8.049, 5.636, 9.234], [-8.049, -0.029, 9.234], [-12.13, -5.694, 9.233], [-4.059, -0.029, 9.233], [-4.059, -5.694, 9.233], [-10.09, -5.135, 9.326], [-2.018, 0.529, 9.326], [-10.09, 0.529, 9.326], [-14.125, -2.891, 9.602], [-6.054, 2.774, 9.602], [-6.054, -2.891, 9.602], [-11.69, -1.675, 10.446], [-11.69, -7.339, 10.446], [-3.618, -1.675, 10.446], [-8.489, -1.675, 10.446], [-8.489, -7.339, 10.446], [-8.489, 3.99, 10.446], [-12.499, -4.518, 10.994], [-4.434, 1.153, 10.994], [-4.432, -4.517, 10.988], [-7.673, -10.18, 10.996], [-7.666, 1.153, 10.994], [-7.684, -4.522, 10.996], [-10.092, -0.053, 11.843], [-10.089, -5.717, 11.83], [-2.018, -0.051, 11.847], [-6.057, -7.969, 12.041], [-6.052, 3.369, 12.058], [-6.055, -2.32, 12.027], [-8.096, -2.843, 12.176], [-8.094, -8.501, 12.176], [-8.091, 2.821, 12.174], [-12.089, -2.838, 12.177], [-4.016, 2.824, 12.176], [-4.012, -2.844, 12.172], [-10.094, -3.388, 12.373], [-10.09, -9.049, 12.35], [-10.087, 2.28, 12.365], [-14.124, -5.573, 12.424], [-6.051, 0.051, 12.409], [-6.053, -5.579, 12.428], [-11.716, -1.102, 13.286], [-11.668, -6.795, 13.352], [-3.654, -1.08, 13.259], [-8.454, -1.088, 13.274], [-8.5, -6.764, 13.305], [-8.486, 4.527, 13.339], [-12.489, -4.001, 13.921], [-4.405, 1.709, 13.941], [-4.413, -3.994, 13.907], [-7.688, -9.649, 13.918], [-7.707, 1.703, 13.952], [-7.702, -3.991, 13.917], [-10.088, -2.844, 14.837], [-10.099, -8.491, 14.816], [-10.064, 2.805, 14.834], [-6.066, -6.094, 14.842], [-14.126, -6.127, 14.807], [-6.039, -0.448, 14.806], [-8.146, -5.736, 15.031], [-8.148, 5.603, 15.018], [-8.127, -0.09, 15.021], [-12.054, -5.732, 15.04], [-3.961, -0.082, 15.003], [-12.039, -0.08, 15.018], [-10.11, -5.151, 15.326], [-2.02, 0.528, 15.136], [-10.083, 0.48, 15.177], [-6.057, -8.415, 15.241], [-6.054, 2.902, 15.189], [-6.042, -2.768, 15.234], [-11.937, -1.892, 15.94], [-11.907, -7.494, 16.147], [-3.816, -1.896, 15.905], [-8.225, -1.901, 15.931], [-8.276, -7.54, 15.967], [-8.273, 3.874, 16.153], [-20.585, -15.451, 17.955], [-22.898, -16.488, 17.905], [-17.925, -11.515, 17.928], [-20.239, -12.806, 17.854], [-22.583, -14.033, 18.144], [-24.964, -15.195, 17.96], [-15.249, -7.817, 17.936], [-17.617, -9.04, 18.039], [-19.97, -10.171, 17.968], [-22.246, -11.334, 17.906], [-24.568, -12.595, 17.845], [-27.04, -13.754, 17.906], [-17.225, -6.397, 17.869], [-19.669, -7.588, 17.845], [-21.991, -8.828, 18.114], [-24.238, -9.95, 17.955], [-18.478, -16.702, 17.799], [-20.927, -17.97, 17.863], [-19.255, -4.975, 17.97], [-21.662, -6.124, 17.944], [-15.924, -12.995, 17.854], [-18.228, -14.224, 18.088], [-13.246, -9.333, 18.001], [-15.556, -10.363, 17.949], [-19.093, -15.431, 19.978], [-21.461, -16.589, 19.957], [-16.421, -11.611, 19.939], [-18.757, -12.769, 19.96], [-21.058, -13.948, 19.989], [-23.51, -15.182, 20.027], [-13.736, -7.807, 19.921], [-16.083, -8.983, 19.993], [-18.444, -10.199, 19.991], [-20.782, -11.407, 19.941], [-23.143, -12.55, 19.969], [-25.507, -13.72, 19.909], [-15.751, -6.405, 19.95], [-18.125, -7.563, 19.924], [-20.423, -8.736, 19.987], [-22.813, -10.006, 20.03], [-25.159, -11.177, 19.901], [-19.422, -17.958, 19.912], [-17.77, -5.021, 19.948], [-20.135, -6.185, 19.946], [-22.492, -7.339, 19.959], [-16.708, -14.185, 19.978], [-19.769, -3.558, 19.978], [-14.08, -10.426, 20.013], [-17.607, -15.383, 21.99], [-19.961, -16.563, 21.99], [-14.917, -11.606, 21.99], [-17.271, -12.786, 21.99], [-19.625, -13.967, 21.99], [-21.979, -15.147, 21.99], [-12.226, -7.83, 21.99], [-14.58, -9.01, 21.99], [-16.934, -10.19, 21.99], [-19.289, -11.37, 21.99], [-21.643, -12.55, 21.99], [-23.997, -13.731, 21.99], [-14.244, -6.414, 21.99], [-16.598, -7.594, 21.99], [-18.952, -8.774, 21.99], [-21.306, -9.954, 21.99], [-23.661, -11.134, 21.99], [-26.015, -12.314, 21.99], [-16.262, -4.998, 21.99], [-18.616, -6.178, 21.99], [-20.97, -7.358, 21.99], [-23.324, -8.538, 21.99], [-18.28, -3.582, 21.99], [-20.634, -4.762, 21.99], [-20.522, -15.225, 24.046], [-22.876, -16.406, 24.046], [-17.831, -11.449, 24.046], [-20.185, -12.629, 24.046], [-22.54, -13.809, 24.046], [-24.894, -14.989, 24.046], [-15.141, -7.673, 24.046], [-17.495, -8.853, 24.046], [-19.849, -10.033, 24.046], [-22.203, -11.213, 24.046], [-24.557, -12.393, 24.046], [-26.912, -13.573, 24.046], [-17.159, -6.256, 24.046], [-19.513, -7.437, 24.046], [-21.867, -8.617, 24.046], [-24.221, -9.797, 24.046], [-18.504, -16.642, 24.046], [-20.858, -17.822, 24.046], [-19.176, -4.84, 24.046], [-21.531, -6.02, 24.046], [-15.813, -12.865, 24.046], [-18.168, -14.045, 24.046], [-13.123, -9.089, 24.046], [-15.477, -10.269, 24.046]]}, "structure_relaxed_by_DFT": {"cell_angstrom": [[-8.071, 5.665, 0.0], [-8.071, -11.329, 0.0], [0.0, 0.0, 29.546]], "elements": ["O", "O", "O", "O", "O", "O", "La", "La", "La", "O", "O", "O", "Sc", "Sc", "Sc", "Sc", "Sc", "Sc", "O", "O", "O", "La", "La", "La", "O", "O", "O", "O", "O", "O", "O", "O", "O", "O", "O", "O", "La", "La", "La", "O", "O", "O", "Sc", "Sc", "Sc", "Sc", "Sc", "Sc", "O", "O", "O", "La", "La", "La", "O", "O", "O", "O", "O", "O", "O", "O", "O", "O", "O", "O", "La", "La", "La", "O", "O", "O", "Sc", "Sc", "Sc", "Sc", "Sc", "Sc", "O", "O", "O", "La", "La", "La", "O", "O", "O", "O", "O", "O", "O", "O", "O", "O", "O", "O", "La", "La", "La", "O", "O", "O", "Sc", "Sc", "Sc", "Sc", "Sc", "Sc", "O", "O", "O", "La", "La", "La", "O", "O", "O", "O", "O", "O", "Cu", "Cu", "Cu", "Cu", "Cu", "Cu", "Cu", "Cu", "Cu", "Cu", "Cu", "Cu", "Cu", "Cu", "Cu", "Cu", "Cu", "Cu", "Cu", "Cu", "Cu", "Cu", "Cu", "Cu", "Cu", "Cu", "Cu", "Cu", "Cu", "Cu", "Cu", "Cu", "Cu", "Cu", "Cu", "Cu", "Cu", "Cu", "Cu", "Cu", "Cu", "Cu", "Cu", "Cu", "Cu", "Cu", "Cu", "Cu", "Cu", "Cu", "Cu", "Cu", "Cu", "Cu", "Cu", "Cu", "Cu", "Cu", "Cu", "Cu", "Cu", "Cu", "Cu", "Cu", "Cu", "Cu", "Cu", "Cu", "Cu", "Cu", "Cu", "Cu", "Cu", "Cu", "Cu", "Cu", "Cu", "Cu", "Cu", "Cu", "Cu", "Cu", "Cu", "Cu", "Cu", "Cu", "Cu", "Cu", "Cu", "Cu", "Cu", "Cu", "Cu", "Cu", "Cu", "Cu"], "positions_angstrom": [[-12.227, -4.773, 5.501], [-4.155, 0.891, 5.501], [-4.155, -4.773, 5.501], [-7.952, -10.438, 5.5], [-7.952, 0.891, 5.5], [-7.952, -4.773, 5.5], [-10.09, 0.109, 6.211], [-10.09, -5.555, 6.211], [-2.018, 0.109, 6.211], [-6.054, -7.992, 6.114], [-6.054, 3.338, 6.114], [-6.054, -2.327, 6.114], [-7.97, -2.997, 6.434], [-7.97, -8.661, 6.434], [-7.97, 2.668, 6.434], [-12.209, -2.997, 6.433], [-4.138, 2.668, 6.433], [-4.138, -2.997, 6.433], [-10.09, -3.208, 6.499], [-10.09, -8.872, 6.499], [-10.09, 2.457, 6.499], [-14.126, -5.694, 6.536], [-6.055, -0.03, 6.536], [-6.055, -5.694, 6.536], [-11.725, -1.199, 7.526], [-11.725, -6.863, 7.526], [-3.653, -1.199, 7.526], [-8.454, -1.199, 7.526], [-8.454, -6.863, 7.526], [-8.454, 4.466, 7.526], [-12.518, -3.946, 8.154], [-4.447, 1.719, 8.154], [-4.447, -3.946, 8.154], [-7.659, -9.612, 8.153], [-7.659, 1.718, 8.153], [-7.659, -3.947, 8.153], [-10.09, -2.731, 8.971], [-10.09, -8.396, 8.971], [-2.019, -2.731, 8.971], [-6.054, -6.23, 9.076], [-14.125, -6.23, 9.076], [-6.054, -0.566, 9.076], [-8.049, -5.694, 9.234], [-8.049, 5.636, 9.234], [-8.049, -0.029, 9.234], [-12.13, -5.694, 9.233], [-4.059, -0.029, 9.233], [-4.059, -5.694, 9.233], [-10.09, -5.135, 9.326], [-2.018, 0.529, 9.326], [-10.09, 0.529, 9.326], [-14.125, -2.891, 9.602], [-6.054, 2.774, 9.602], [-6.054, -2.891, 9.602], [-11.69, -1.675, 10.446], [-11.69, -7.339, 10.446], [-3.618, -1.675, 10.446], [-8.489, -1.675, 10.446], [-8.489, -7.339, 10.446], [-8.489, 3.99, 10.446], [-12.498, -4.518, 10.988], [-4.433, 1.154, 10.988], [-4.43, -4.514, 10.982], [-7.676, -10.18, 10.989], [-7.668, 1.154, 10.989], [-7.681, -4.518, 10.984], [-10.09, -0.052, 11.86], [-10.09, -5.712, 11.846], [-2.014, -0.047, 11.864], [-6.057, -7.972, 12.037], [-6.052, 3.365, 12.055], [-6.05, -2.322, 12.036], [-8.091, -2.843, 12.171], [-8.092, -8.5, 12.17], [-8.087, 2.823, 12.171], [-12.09, -2.839, 12.174], [-4.017, 2.824, 12.17], [-4.008, -2.844, 12.168], [-10.091, -3.377, 12.353], [-10.091, -9.038, 12.331], [-10.081, 2.289, 12.347], [-14.123, -5.574, 12.426], [-6.05, 0.053, 12.41], [-6.052, -5.583, 12.423], [-11.723, -1.111, 13.282], [-11.695, -6.798, 13.337], [-3.658, -1.091, 13.258], [-8.439, -1.095, 13.27], [-8.48, -6.77, 13.288], [-8.468, 4.525, 13.331], [-12.498, -3.992, 13.906], [-4.405, 1.714, 13.931], [-4.396, -3.99, 13.899], [-7.693, -9.641, 13.908], [-7.7, 1.708, 13.946], [-7.69, -3.987, 13.896], [-10.084, -2.821, 14.822], [-10.102, -8.476, 14.805], [-10.058, 2.808, 14.828], [-6.061, -6.078, 14.826], [-14.127, -6.1, 14.805], [-6.034, -0.432, 14.793], [-8.147, -5.72, 15.013], [-8.144, 5.615, 15.019], [-8.114, -0.08, 15.022], [-12.045, -5.712, 15.03], [-3.96, -0.071, 15.0], [-12.041, -0.073, 15.017], [-10.1, -5.139, 15.177], [-2.02, 0.532, 15.071], [-10.078, 0.469, 15.108], [-6.064, -8.402, 15.217], [-6.046, 2.926, 15.169], [-6.03, -2.759, 15.195], [-11.945, -1.884, 15.935], [-11.906, -7.47, 16.13], [-3.809, -1.881, 15.905], [-8.209, -1.894, 15.918], [-8.284, -7.516, 15.955], [-8.275, 3.889, 16.139], [-20.597, -15.437, 17.947], [-22.916, -16.501, 17.917], [-17.93, -11.536, 17.936], [-20.248, -12.802, 17.844], [-22.603, -14.034, 18.124], [-24.975, -15.2, 17.949], [-15.258, -7.841, 17.928], [-17.619, -9.061, 18.028], [-19.971, -10.179, 17.956], [-22.261, -11.339, 17.904], [-24.588, -12.588, 17.83], [-27.056, -13.767, 17.898], [-17.229, -6.407, 17.855], [-19.663, -7.599, 17.837], [-22.004, -8.842, 18.095], [-24.278, -9.98, 17.964], [-18.529, -16.748, 17.911], [-20.936, -17.963, 17.855], [-19.261, -4.982, 17.957], [-21.659, -6.149, 17.953], [-15.94, -13.015, 17.842], [-18.251, -14.246, 18.074], [-13.257, -9.345, 17.996], [-15.564, -10.391, 17.946], [-19.108, -15.43, 19.982], [-21.463, -16.593, 19.946], [-16.425, -11.616, 19.931], [-18.765, -12.777, 19.946], [-21.068, -13.948, 19.969], [-23.512, -15.185, 20.012], [-13.732, -7.817, 19.905], [-16.084, -8.995, 19.981], [-18.456, -10.203, 19.984], [-20.787, -11.401, 19.931], [-23.145, -12.555, 19.952], [-25.509, -13.727, 19.893], [-15.75, -6.418, 19.936], [-18.12, -7.571, 19.904], [-20.43, -8.74, 19.969], [-22.821, -10.005, 20.016], [-25.157, -11.182, 19.925], [-19.44, -17.986, 19.922], [-17.768, -5.03, 19.934], [-20.13, -6.188, 19.938], [-22.498, -7.352, 19.942], [-16.719, -14.189, 19.963], [-19.774, -3.572, 19.966], [-14.083, -10.439, 20.003], [-17.604, -15.385, 21.972], [-19.958, -16.565, 21.972], [-14.914, -11.609, 21.972], [-17.268, -12.789, 21.972], [-19.622, -13.969, 21.972], [-21.976, -15.149, 21.972], [-12.223, -7.832, 21.972], [-14.578, -9.013, 21.972], [-16.932, -10.193, 21.972], [-19.286, -11.373, 21.972], [-21.64, -12.553, 21.972], [-23.994, -13.733, 21.972], [-14.241, -6.416, 21.972], [-16.595, -7.596, 21.972], [-18.95, -8.777, 21.972], [-21.304, -9.957, 21.972], [-23.658, -11.137, 21.972], [-26.012, -12.317, 21.972], [-16.259, -5.0, 21.972], [-18.613, -6.18, 21.972], [-20.967, -7.36, 21.972], [-23.322, -8.54, 21.972], [-18.277, -3.584, 21.972], [-20.631, -4.764, 21.972], [-20.519, -15.228, 24.028], [-22.873, -16.408, 24.028], [-17.828, -11.452, 24.028], [-20.183, -12.632, 24.028], [-22.537, -13.812, 24.028], [-24.891, -14.992, 24.028], [-15.138, -7.675, 24.028], [-17.492, -8.855, 24.028], [-19.846, -10.035, 24.028], [-22.2, -11.216, 24.028], [-24.555, -12.396, 24.028], [-26.909, -13.576, 24.028], [-17.156, -6.259, 24.028], [-19.51, -7.439, 24.028], [-21.864, -8.619, 24.028], [-24.218, -9.799, 24.028], [-18.501, -16.644, 24.028], [-20.855, -17.824, 24.028], [-19.174, -4.843, 24.028], [-21.528, -6.023, 24.028], [-15.811, -12.868, 24.028], [-18.165, -14.048, 24.028], [-13.12, -9.091, 24.028], [-15.474, -10.271, 24.028]]}, "notes_on_the_results": {"warnings": ["The ceramic's top, from which the height is taken, is at its highest O, and 0.21 Å above the bare face's. Of the atoms in its outer 1 Å, 2 of 9 O have risen by 0.21 to 0.22 Å and 3 of 9 O have sunk by 0.12 to 0.23 Å. The rest have kept their heights within 0.1 Å."]}, "run_times": ["search of a film's placings with PET-MAD (216 atoms): 119 s on 16 vCPUs (Intel Xeon).", "r²SCAN+rVV10 relaxation of a slab, 5 runs (96 to 216 atoms): 64 to 911 s each on 16 vCPUs (AMD EPYC).", "r²SCAN+rVV10 levels of a slab (216 atoms): 471 s on 16 vCPUs (AMD EPYC)."]}